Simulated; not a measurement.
{"material": "amorphous SiO₂/largely crystalline HfO₂ with an oxide layer of 50% Ca and 50% Mg", "family": "dipole layers between amorphous silica and largely crystalline hafnia", "design": {"dopant": "Mg", "codopant": "Ca", "share": 50}, "added_cations_1e14_per_cm2": {"Ca": 3.63, "Mg": 3.63}, "method": "Learned potentials made this structure. NEP89 quenched the two films, and PET-MAD relaxed them, and then, with every mass set to 25 u, melted the middle of the stack at 5000 K, held it at 3200 K for 4.5 ps, cooled it to 1400 K in 9 ps and then to 100 K, and relaxed it. r²SCAN at 500 eV (PAW, Γ point, dipole correction) then relaxed it for up to 12 steps, towards 0.12 eV/Å. Atoms tagged 0 stayed where the potentials put them, and those tagged 2 moved as one body. The undoped stacks' and crystalline oxides' values were calculated beforehand in the DFT code, with the same PAW files. A threshold shift is the vacuum step of a blank, which is the same stack with a layer of HfO₂, less this stack's.", "check_against_measurements": "This method missed its check: for six elements, differences between mean shifts were 0.32 V off, where 0.25 was allowed and predicting no change gives 0.44. That supports a large change's direction, and not its size. The other quantities are unchecked. No measured shift was compared for Ca.", "limits": "There is no silicon channel, gate metal or fixed charge, and the layer was put at the interface by hand. The potentials have no explicit long-range electrostatics. PET-MAD's energies favour large dipoles more than r²SCAN's do, so it probably exaggerates differences between layers. The slab's free faces can set its gap. The melt's height is fixed by an assumed volume for each oxide, which the added thickness mostly repeats.", "note": "This is one small glass. Its step scatters from glass to glass by 0.6 to 1.2 V, depending on the layer, so only the mean of many is a prediction. A state's shares are as the DFT code divides it among the atoms, and another division would give other shares.", "zero_of_the_shifts": "The blank only adds HfO₂ to HfO₂, which should shift nothing, yet its vacuum step lies 0.26 ± 0.05 V from that of the stack with no layer, for an unknown cause. So the zero of these shifts is unsure by about that much, and those from the blank were mostly more negative than the measured ones.", "threshold_shift_of_all_cells_V": {"mean": -0.598, "standard_error": 0.076, "cells": 128, "mean_from_the_stack_with_no_layer": -0.333}, "r2SCAN": {"vacuum_step_hafnia_less_silica_eV": -1.094, "slab_gap_eV": 4.045, "highest_filled_state_shares": {"Si": 0.03, "O": 0.95, "Hf": 0.01, "Mg": 0.01, "Ca": 0.01}, "lowest_empty_state_shares": {"Si": 0.01, "O": 0.46, "Hf": 0.5, "Mg": 0.01, "Ca": 0.02}, "threshold_shift_V": -0.758, "largest_force_left_eV_per_angstrom": 0.092, "dopants": {"Ca": {"effective_coordination_number": 4.8, "oxygen_bond_angstrom": 2.362, "share_of_its_oxygens_on_Si": 0.6, "share_of_its_oxygens_on_Hf": 0.6}, "Mg": {"effective_coordination_number": 4.35, "oxygen_bond_angstrom": 2.042, "share_of_its_oxygens_on_Si": 0.79, "share_of_its_oxygens_on_Hf": 0.47}}, "Si_O_Si_bridges": 38, "oxygens_on_one_Si": 21, "O_O_bonds": 0}, "structure_from_the_learned_potentials": {"cell_angstrom": [10.5, 10.5, 28.0], "elements": "Si Si Si O O O O O Si O O O O O O O O O Si O Si O O O Si O O O O O Si O Si O O Si Si O Si Si Si O O O Si O O O Si O O Si O Si Si O O O O O O O O Si O O O Si Si O Si Si Hf O O Hf Hf O Hf O O O O O O Hf O Hf O Hf Hf O O Hf Hf O O O O Hf O O Hf O O O O Hf Hf Hf O Hf O O O O O Hf O O O O O Hf O Hf Hf O Hf O O O Hf O Hf O O O O O Hf O O O Mg Ca O O O Ca O O Mg O Mg Ca Mg Ca O O", "tags": "1010001100100101101101001010101101011000111101100110110100011001010110001221222122211212222212121222111211211122111121211121212211112222212111211111111111111111", "positions_angstrom": [[6.152, 8.713, 11.075], [5.356, 6.507, 5.689], [5.326, 1.96, 9.045], [4.18, 5.397, 5.528], [1.628, 4.806, 5.457], [1.114, 8.47, 7.623], [4.416, 3.17, 9.54], [3.993, 4.567, 13.279], [8.049, 5.33, 5.901], [6.78, 2.412, 8.354], [7.176, 3.813, 17.754], [6.089, 2.103, 5.837], [2.906, 4.525, 7.753], [10.006, 1.781, 10.063], [0.042, 10.028, 5.825], [7.304, 5.205, 14.802], [8.178, 2.22, 11.667], [6.75, 5.894, 5.096], [2.806, 6.792, 10.116], [5.014, 9.37, 12.11], [1.043, 8.726, 6.031], [5.564, 8.095, 9.639], [2.514, 9.02, 5.472], [9.442, 9.755, 8.157], [0.928, 1.703, 9.229], [4.476, 9.098, 7.375], [3.752, 6.913, 11.626], [7.927, 3.803, 6.41], [2.668, 8.514, 10.293], [8.487, 1.21, 6.606], [9.745, 2.52, 11.547], [1.712, 3.084, 9.449], [0.017, 8.71, 8.781], [0.052, 3.98, 11.549], [3.513, 2.834, 5.816], [0.831, 4.785, 16.051], [8.601, 5.6, 15.619], [0.571, 7.324, 5.371], [4.574, 1.642, 6.189], [4.758, 7.742, 8.209], [3.063, 3.968, 9.22], [1.972, 0.609, 9.833], [5.828, 1.152, 10.289], [2.484, 6.962, 13.756], [0.358, 5.767, 5.81], [0.157, 1.783, 12.646], [0.258, 9.298, 10.241], [5.62, 6.753, 7.272], [9.351, 6.058, 8.336], [1.158, 6.35, 10.354], [9.356, 5.021, 9.573], [4.083, 9.208, 5.795], [3.217, 5.171, 10.218], [10.377, 5.449, 10.803], [9.804, 0.37, 7.029], [9.557, 7.46, 9.053], [4.896, 7.964, 5.07], [0.142, 5.61, 7.431], [4.504, 1.344, 7.793], [9.21, 0.612, 14.91], [9.663, 9.202, 12.954], [0.369, 1.413, 7.733], [4.37, 0.25, 5.371], [3.728, 6.191, 13.093], [9.456, 5.36, 5.074], [9.566, 6.32, 11.867], [3.315, 7.041, 8.376], [1.731, 9.744, 10.701], [7.896, 10.387, 15.483], [8.207, 6.273, 7.222], [3.06, 4.377, 6.129], [7.349, 2.369, 6.818], [8.688, 7.59, 12.947], [9.885, 5.224, 22.874], [6.388, 8.031, 22.929], [2.699, 10.403, 15.915], [1.138, 9.182, 22.498], [9.887, 10.474, 22.875], [8.135, 3.932, 22.503], [4.404, 5.247, 16.455], [1.137, 7.713, 21.108], [1.135, 5.188, 20.916], [2.885, 5.225, 22.869], [4.099, 1.114, 16.925], [9.975, 9.243, 18.078], [2.887, 1.349, 21.399], [2.694, 1.223, 19.337], [8.139, 9.182, 22.502], [6.383, 2.782, 22.93], [6.386, 1.346, 21.405], [1.136, 3.933, 22.497], [8.134, 2.461, 21.116], [4.479, 3.452, 18.309], [2.887, 6.599, 21.399], [8.316, 4.998, 18.834], [4.645, 10.438, 20.917], [2.447, 9.288, 17.703], [2.887, 8.035, 22.925], [4.642, 5.189, 20.918], [4.637, 3.932, 22.5], [1.601, 4.06, 17.355], [9.859, 1.027, 19.306], [10.116, 8.134, 16.445], [8.137, 7.712, 21.113], [5.001, 6.712, 14.061], [8.322, 6.318, 17.086], [8.136, 5.185, 20.919], [2.81, 2.411, 17.805], [0.298, 0.121, 13.79], [1.021, 10.451, 18.729], [4.639, 7.713, 21.111], [9.884, 1.346, 21.402], [0.839, 6.348, 16.77], [5.686, 2.822, 15.409], [1.8, 9.968, 12.291], [6.504, 6.16, 19.226], [8.136, 10.436, 20.92], [5.363, 4.678, 14.872], [6.386, 5.223, 22.876], [9.998, 4.006, 18.925], [4.881, 7.453, 17.626], [1.995, 1.104, 14.498], [1.135, 10.438, 20.915], [8.068, 0.075, 18.768], [9.89, 8.034, 22.925], [6.003, 2.307, 17.34], [4.64, 9.182, 22.5], [1.134, 2.461, 21.108], [0.908, 5.392, 18.874], [1.352, 1.147, 17.146], [3.834, 9.217, 14.791], [9.853, 6.545, 19.279], [6.388, 6.596, 21.403], [4.637, 2.463, 21.11], [9.886, 6.597, 21.401], [6.387, 10.472, 22.878], [2.888, 10.475, 22.868], [6.88, 9.074, 18.789], [2.884, 2.785, 22.923], [7.405, 0.753, 16.815], [4.668, 5.595, 18.497], [1.636, 4.472, 14.77], [9.887, 2.784, 22.927], [9.317, 6.843, 14.792], [6.86, 7.565, 17.695], [4.619, 9.473, 18.803], [6.838, 7.653, 12.199], [6.497, 1.299, 19.177], [6.768, 10.125, 14.358], [6.396, 0.882, 12.472], [9.726, 4.46, 15.902], [7.372, 9.761, 10.9], [5.579, 8.632, 13.919], [0.874, 9.225, 15.391], [3.16, 8.684, 12.796], [2.03, 3.076, 13.239], [7.865, 0.946, 10.051], [3.228, 7.227, 15.943], [2.852, 6.15, 19.2], [8.237, 8.885, 16.09]]}, "structure_after_r2SCAN": {"cell_angstrom": [10.5, 10.5, 28.0], "elements": "Si Si Si O O O O O Si O O O O O O O O O Si O Si O O O Si O O O O O Si O Si O O Si Si O Si Si Si O O O Si O O O Si O O Si O Si Si O O O O O O O O Si O O O Si Si O Si Si Hf O O Hf Hf O Hf O O O O O O Hf O Hf O Hf Hf O O Hf Hf O O O O Hf O O Hf O O O O Hf Hf Hf O Hf O O O O O Hf O O O O O Hf O Hf Hf O Hf O O O Hf O Hf O O O O O Hf O O O Mg Ca O O O Ca O O Mg O Mg Ca Mg Ca O O", "tags": "1010001100100101101101001010101101011000111101100110110100011001010110001221222122211212222212121222111211211122111121211121212211112222212111211111111111111111", "positions_angstrom": [[6.168, 8.742, 11.036], [5.356, 6.507, 5.689], [5.325, 1.963, 9.043], [4.18, 5.397, 5.528], [1.628, 4.806, 5.457], [1.114, 8.47, 7.623], [4.438, 3.195, 9.52], [4.02, 4.549, 13.162], [8.049, 5.33, 5.901], [6.78, 2.412, 8.354], [7.21, 3.838, 17.617], [6.089, 2.103, 5.837], [2.906, 4.525, 7.753], [10.017, 1.777, 10.064], [0.042, 10.028, 5.825], [7.333, 5.199, 14.691], [8.174, 2.243, 11.646], [6.75, 5.894, 5.096], [2.812, 6.782, 10.093], [5.032, 9.401, 12.06], [1.043, 8.726, 6.031], [5.583, 8.115, 9.608], [2.514, 9.02, 5.472], [9.442, 9.755, 8.157], [0.929, 1.693, 9.222], [4.476, 9.098, 7.375], [3.838, 6.902, 11.53], [7.927, 3.803, 6.41], [2.67, 8.502, 10.289], [8.487, 1.21, 6.606], [9.743, 2.531, 11.535], [1.727, 3.06, 9.449], [0.017, 8.71, 8.781], [0.061, 3.984, 11.531], [3.513, 2.834, 5.816], [0.864, 4.795, 15.931], [8.634, 5.618, 15.487], [0.571, 7.324, 5.371], [4.574, 1.642, 6.189], [4.758, 7.742, 8.209], [3.063, 3.956, 9.214], [1.978, 0.587, 9.786], [5.815, 1.165, 10.297], [2.508, 6.95, 13.629], [0.358, 5.767, 5.81], [0.158, 1.795, 12.628], [0.259, 9.296, 10.239], [5.62, 6.753, 7.272], [9.351, 6.058, 8.336], [1.15, 6.37, 10.339], [9.357, 5.012, 9.56], [4.083, 9.208, 5.795], [3.162, 5.148, 10.22], [10.382, 5.452, 10.786], [9.804, 0.37, 7.029], [9.548, 7.464, 9.045], [4.896, 7.964, 5.07], [0.142, 5.61, 7.431], [4.504, 1.344, 7.793], [9.236, 0.581, 14.849], [9.724, 9.226, 12.86], [0.369, 1.413, 7.733], [4.37, 0.25, 5.371], [3.763, 6.175, 12.988], [9.456, 5.36, 5.074], [9.546, 6.313, 11.833], [3.315, 7.041, 8.376], [1.738, 9.738, 10.671], [7.912, 10.371, 15.404], [8.207, 6.273, 7.222], [3.06, 4.377, 6.129], [7.349, 2.369, 6.818], [8.708, 7.647, 12.859], [9.911, 5.278, 22.737], [6.414, 8.085, 22.793], [2.753, 10.398, 15.82], [1.164, 9.236, 22.362], [9.913, 10.528, 22.738], [8.162, 3.986, 22.366], [4.441, 5.227, 16.328], [1.163, 7.766, 20.971], [1.161, 5.242, 20.779], [2.912, 5.278, 22.733], [4.148, 1.122, 16.802], [9.98, 9.311, 17.95], [2.913, 1.403, 21.263], [2.694, 1.314, 19.202], [8.165, 9.235, 22.366], [6.41, 2.836, 22.794], [6.412, 1.399, 21.268], [1.162, 3.986, 22.361], [8.16, 2.515, 20.98], [4.517, 3.472, 18.182], [2.914, 6.652, 21.263], [8.334, 5.037, 18.702], [4.671, 10.492, 20.78], [2.466, 9.318, 17.63], [2.914, 8.088, 22.788], [4.668, 5.243, 20.781], [4.663, 3.986, 22.364], [1.621, 4.088, 17.244], [9.877, 1.081, 19.174], [10.126, 8.14, 16.363], [8.163, 7.765, 20.977], [5.018, 6.692, 13.973], [8.357, 6.328, 16.956], [8.162, 5.239, 20.783], [2.854, 2.444, 17.644], [0.337, 0.119, 13.744], [1.038, 10.519, 18.597], [4.665, 7.767, 20.975], [9.91, 1.4, 21.266], [0.864, 6.364, 16.629], [5.732, 2.805, 15.262], [1.831, 9.993, 12.25], [6.533, 6.194, 19.09], [8.162, 10.49, 20.784], [5.395, 4.663, 14.746], [6.412, 5.276, 22.74], [10.018, 4.065, 18.807], [4.91, 7.46, 17.479], [2.075, 1.1, 14.395], [1.161, 10.492, 20.779], [8.102, 0.081, 18.649], [9.916, 8.088, 22.789], [6.045, 2.32, 17.226], [4.666, 9.236, 22.364], [1.16, 2.515, 20.972], [0.935, 5.435, 18.745], [1.39, 1.179, 17.001], [3.863, 9.184, 14.712], [9.891, 6.606, 19.123], [6.414, 6.65, 21.267], [4.663, 2.517, 20.974], [9.912, 6.651, 21.265], [6.413, 10.526, 22.742], [2.914, 10.529, 22.732], [6.902, 9.087, 18.683], [2.911, 2.838, 22.787], [7.418, 0.756, 16.711], [4.702, 5.614, 18.37], [1.697, 4.459, 14.672], [9.913, 2.838, 22.791], [9.332, 6.882, 14.682], [6.885, 7.606, 17.537], [4.654, 9.487, 18.69], [6.844, 7.673, 12.153], [6.529, 1.328, 19.052], [6.786, 10.115, 14.283], [6.378, 0.924, 12.476], [9.764, 4.479, 15.749], [7.401, 9.776, 10.867], [5.609, 8.613, 13.847], [0.907, 9.221, 15.32], [3.193, 8.687, 12.712], [2.061, 3.067, 13.128], [7.856, 0.97, 10.042], [3.238, 7.205, 15.83], [2.887, 6.181, 19.058], [8.222, 8.864, 16.016]]}, "run_times": ["melt and quench of 2 cells with the learned potential PET-MAD, 64 runs (160 atoms): 2,110 to 10,808 s each on 4 vCPUs (AMD EPYC, Intel Xeon).", "r²SCAN relaxation, 128 runs (160 atoms): 82 to 822 s each on 16 vCPUs (AMD EPYC, Intel Xeon).", "HSE06 single point, 4 runs (160 atoms): 378 to 899 s each on 16 vCPUs (AMD EPYC, Intel Xeon)."]}